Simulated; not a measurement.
{"material": "Ni(001) on Al₂O₃(01−12) (corundum structure)", "family": "metal films on oxides and halides", "design": {"metal": "Ni(001)", "substrate": "Al2O3(01-12)"}, "interface": "Ni(001) on Al₂O₃(01−12) (corundum structure)", "metal_structure": "fcc", "model": "A clean film on a clean face, at 0 K. It is strained to a common cell with at least six of its atoms to a layer, and never to a smaller one or a multiple of that, even where the two lattices match, so it usually meets the face at many different sites. The work of adhesion is the work to part them, or twice the metal's surface energy if that is less. The contact angle follows from it by the Young–Dupré equation.", "method": "r²SCAN+rVV10 with PAW at 450 eV, in the DFT code. The learned potential PET-MAD searched for the face's reconstruction and the film's placing, and DFT relaxed the lowest that it found, with the ceramic's lower half held and the film's outer layers rigid. There is no dipole correction. Each material's crystal and surface energy, and an insulator's band edges, were calculated once beforehand, and aren't among this design's timed runs.", "check_against_measurements": {"summary": "The work of adhesion was compared with published wetting, mostly read at second hand (Harding 1970, Ogino 1973, Li 1992, Gladkikh 2015, and others). Nearly all is of liquid drops, whose works were divided by 0.78, the median ratio of the liquids' measured tensions to the calculated surface energies. On 46 pairs, changes were 0.73 J/m² off, against 0.84 for predicting none, but changes of substrate alone were no better than predicting none, and Fe, Co and Ni on silica came out about 1 J/m² too low. So the least change is supported only for a change of metal. A single contact angle, fitted to all pairs, does better, at 0.60. Pairs that reacted in the laboratory were left out, though some are allowed here, such as Ti on MgO. The angle was not scored, and the height and the barrier are unchecked. Three pairs that were found later, on Y₂O₃ and BaTiO₃, were missed by 0.4 to 0.6 J/m², and leave those figures nearly as they are. Only 16 of the listed crystals were compared, so the rest are unchecked, as are films of Sb, Bi and compounds.", "properties": {"work of adhesion": {"bar": "missed, with an error in a change of 0.73 J/m² where at most 0.45 was allowed, and 73% of signs right where 80% were needed", "least_change_taken_as_resolved": "0.8 J/m²"}}, "failed": {"a work of adhesion's change between two substrates": "an error in a change of 0.68 J/m², against a bar of 0.45 and 0.60 for predicting no change"}}, "warnings": ["The pair was screened for reactions by a potential with no spin, which can miss this metal's."], "work_of_adhesion_J_per_m2": 1.61, "work_to_part_J_per_m2": 1.61, "work_to_part_before_sides_relax_J_per_m2": 2.13, "work_to_part_by_PET_MAD_J_per_m2": 1.2, "given_back_as_sides_relax_J_per_m2": {"film": 0.19, "ceramic": 0.32}, "contact_angle_degrees": 117, "metal_surface_energy_J_per_m2": 2.91, "ceramic_surface_energy_mean_of_both_faces_J_per_m2": 2.17, "first_layer_above_highest_ceramic_atom_angstrom": 1.96, "first_layer_to_nearest_ceramic_atom": {"Ni–O": {"least_angstrom": 1.92, "mean_angstrom": 2.45, "film_atoms": 12, "film_atoms_near_the_least": 6, "near_means_within_angstrom": 0.35}, "Ni–Al": {"least_angstrom": 2.52, "mean_angstrom": 2.74, "film_atoms": 12, "film_atoms_near_the_least": 9, "near_means_within_angstrom": 0.35}}, "in_the_top_angstrom_of_a_cell_of_the_bare_face": "4 O and 2 Al", "area_angstrom2": 73.0, "film_principal_strains": [0.0692, -0.053], "angle_as_laid_between_film_shortest_in_plane_bond_and_face_shortest_repeat_degrees": 40.8, "k_mesh": [4, 3, 1], "electron_barrier_with_HSE06_edges_eV": 4.18, "ceramic_HSE06_gap_on_its_mesh_eV": 8.16, "barrier_range_over_the_middle_atoms_eV": 0.21, "barrier_definition": "The bulk's HSE06 conduction edge, lined up on the electrostatic potential at the slab's middle atoms, less the slab's r²SCAN+rVV10 Fermi level. The range is the span of those atoms' line-ups. That span is between single sites of a thin, relaxed slab, and isn't the mean's error. In 173 test designs the innermost atoms alone moved the mean by at most about 0.25 eV.", "bulk_HSE06_and_r2SCAN_edges_seconds_on_16_CPUs": 27, "structure_relaxed_by_PET_MAD": {"cell_angstrom": [[4.752, 5.12, 0.0], [-9.504, 5.12, 0.0], [0.0, 0.0, 27.207]], "elements": ["O", "O", "O", "O", "O", "O", "Al", "Al", "Al", "Al", "Al", "Al", "O", "O", "O", "O", "O", "O", "Al", "Al", "Al", "Al", "Al", "Al", "O", "O", "O", "O", "O", "O", "O", "O", "O", "O", "O", "O", "Al", "Al", "Al", "Al", "Al", "Al", "O", "O", "O", "O", "O", "O", "Al", "Al", "Al", "Al", "Al", "Al", "O", "O", "O", "O", "O", "O", "O", "O", "O", "O", "O", "O", "Al", "Al", "Al", "Al", "Al", "Al", "O", "O", "O", "O", "O", "O", "Al", "Al", "Al", "Al", "Al", "Al", "O", "O", "O", "O", "O", "O", "Ni", "Ni", "Ni", "Ni", "Ni", "Ni", "Ni", "Ni", "Ni", "Ni", "Ni", "Ni", "Ni", "Ni", "Ni", "Ni", "Ni", "Ni", "Ni", "Ni", "Ni", "Ni", "Ni", "Ni", "Ni", "Ni", "Ni", "Ni", "Ni", "Ni", "Ni", "Ni", "Ni", "Ni", "Ni", "Ni", "Ni", "Ni", "Ni", "Ni", "Ni", "Ni", "Ni", "Ni", "Ni", "Ni", "Ni", "Ni"], "positions_angstrom": [[-3.142, 9.134, 5.5], [1.61, 4.013, 5.5], [-3.142, 4.013, 5.5], [-3.987, 6.573, 5.5], [0.765, 1.453, 5.5], [0.765, 6.573, 5.5], [-2.511, 5.68, 5.905], [-7.263, 5.68, 5.905], [2.241, 5.68, 5.905], [-4.618, 8.24, 5.905], [0.134, 3.12, 5.905], [-4.618, 3.12, 5.905], [-5.682, 4.595, 6.42], [3.822, 4.595, 6.42], [-0.93, 4.595, 6.42], [-1.447, 7.155, 6.42], [-6.199, 7.155, 6.42], [-1.447, 2.035, 6.42], [-2.361, 8.597, 7.186], [2.391, 3.477, 7.186], [-2.361, 3.477, 7.186], [-4.768, 6.037, 7.186], [-0.016, 0.916, 7.186], [-0.016, 6.037, 7.186], [-3.11, 5.297, 7.635], [-7.862, 5.297, 7.635], [1.642, 5.297, 7.635], [-4.019, 7.857, 7.635], [0.733, 2.736, 7.635], [-4.019, 2.736, 7.635], [-0.738, 6.122, 8.912], [-5.49, 6.122, 8.912], [-0.738, 1.002, 8.912], [-6.391, 3.562, 8.912], [3.113, 3.562, 8.912], [-1.639, 3.562, 8.912], [-4.75, 7.911, 9.304], [0.002, 2.791, 9.304], [-4.75, 2.791, 9.304], [-2.378, 5.351, 9.304], [-7.13, 5.351, 9.304], [2.374, 5.351, 9.304], [-3.296, 6.793, 9.998], [1.456, 1.672, 9.998], [1.456, 6.793, 9.998], [-3.832, 9.353, 9.998], [0.92, 4.233, 9.998], [-3.832, 4.233, 9.998], [-4.756, 5.673, 10.693], [0.004, 0.558, 10.703], [0.001, 5.676, 10.693], [-2.378, 8.24, 10.698], [2.374, 3.115, 10.697], [-2.379, 3.113, 10.702], [-0.73, 7.47, 11.072], [-5.483, 7.469, 11.074], [-0.734, 2.348, 11.082], [-6.401, 4.909, 11.079], [3.112, 4.908, 11.074], [-1.644, 4.9, 11.075], [-3.088, 8.324, 12.396], [1.664, 3.191, 12.393], [-3.105, 3.182, 12.416], [-4.042, 5.732, 12.381], [-8.792, 5.761, 12.412], [0.724, 5.749, 12.39], [-7.156, 4.992, 12.787], [2.376, 4.987, 12.772], [-2.396, 4.995, 12.768], [-4.732, 7.553, 12.767], [0.02, 2.429, 12.786], [-0.004, 7.549, 12.781], [-5.678, 3.86, 13.564], [-5.675, 8.981, 13.536], [-0.926, 3.849, 13.553], [-1.446, 6.427, 13.496], [-6.205, 6.41, 13.547], [-1.454, 1.301, 13.555], [-2.377, 7.905, 14.229], [2.38, 2.778, 14.22], [-2.408, 2.77, 14.212], [-4.738, 5.335, 14.21], [-0.004, 0.23, 14.256], [0.009, 5.328, 14.153], [-7.93, 4.481, 14.53], [1.598, 4.492, 14.476], [-3.093, 4.523, 14.514], [-3.955, 7.028, 14.428], [0.77, 1.96, 14.514], [0.749, 7.03, 14.544], [0.715, 11.97, 16.308], [2.541, 10.288, 16.174], [5.61, 7.572, 16.399], [-1.825, 11.346, 16.574], [-0.067, 9.647, 16.688], [2.048, 7.909, 16.73], [3.846, 6.013, 16.614], [-3.564, 9.573, 16.454], [-1.78, 7.863, 16.675], [4.859, 11.558, 16.372], [6.64, 9.833, 16.348], [-0.976, 13.549, 16.385], [1.254, 13.079, 18.306], [3.305, 11.255, 18.201], [5.15, 9.642, 18.159], [7.119, 7.998, 18.224], [-0.286, 11.368, 18.329], [1.687, 9.636, 18.308], [3.766, 7.84, 18.226], [5.705, 6.136, 18.254], [-1.866, 9.628, 18.274], [0.106, 7.895, 18.289], [2.052, 6.153, 18.256], [4.065, 4.49, 18.337], [1.487, 11.323, 19.974], [3.467, 9.616, 19.974], [5.447, 7.909, 19.974], [-2.077, 11.323, 19.974], [-0.097, 9.616, 19.974], [1.883, 7.909, 19.974], [3.863, 6.202, 19.974], [-3.661, 9.616, 19.974], [-1.681, 7.909, 19.974], [5.051, 11.323, 19.974], [7.031, 9.616, 19.974], [-0.493, 13.03, 19.974], [1.289, 13.03, 21.707], [3.269, 11.323, 21.707], [5.249, 9.616, 21.707], [7.229, 7.909, 21.707], [-0.295, 11.323, 21.707], [1.685, 9.616, 21.707], [3.665, 7.909, 21.707], [5.645, 6.203, 21.707], [-1.879, 9.616, 21.707], [0.101, 7.909, 21.707], [2.081, 6.203, 21.707], [4.061, 4.496, 21.707]]}, "structure_relaxed_by_DFT": {"cell_angstrom": [[4.752, 5.12, 0.0], [-9.504, 5.12, 0.0], [0.0, 0.0, 27.207]], "elements": ["O", "O", "O", "O", "O", "O", "Al", "Al", "Al", "Al", "Al", "Al", "O", "O", "O", "O", "O", "O", "Al", "Al", "Al", "Al", "Al", "Al", "O", "O", "O", "O", "O", "O", "O", "O", "O", "O", "O", "O", "Al", "Al", "Al", "Al", "Al", "Al", "O", "O", "O", "O", "O", "O", "Al", "Al", "Al", "Al", "Al", "Al", "O", "O", "O", "O", "O", "O", "O", "O", "O", "O", "O", "O", "Al", "Al", "Al", "Al", "Al", "Al", "O", "O", "O", "O", "O", "O", "Al", "Al", "Al", "Al", "Al", "Al", "O", "O", "O", "O", "O", "O", "Ni", "Ni", "Ni", "Ni", "Ni", "Ni", "Ni", "Ni", "Ni", "Ni", "Ni", "Ni", "Ni", "Ni", "Ni", "Ni", "Ni", "Ni", "Ni", "Ni", "Ni", "Ni", "Ni", "Ni", "Ni", "Ni", "Ni", "Ni", "Ni", "Ni", "Ni", "Ni", "Ni", "Ni", "Ni", "Ni", "Ni", "Ni", "Ni", "Ni", "Ni", "Ni", "Ni", "Ni", "Ni", "Ni", "Ni", "Ni"], "positions_angstrom": [[-3.142, 9.134, 5.5], [1.61, 4.013, 5.5], [-3.142, 4.013, 5.5], [-3.987, 6.573, 5.5], [0.765, 1.453, 5.5], [0.765, 6.573, 5.5], [-2.511, 5.68, 5.905], [-7.263, 5.68, 5.905], [2.241, 5.68, 5.905], [-4.618, 8.24, 5.905], [0.134, 3.12, 5.905], [-4.618, 3.12, 5.905], [-5.682, 4.595, 6.42], [3.822, 4.595, 6.42], [-0.93, 4.595, 6.42], [-1.447, 7.155, 6.42], [-6.199, 7.155, 6.42], [-1.447, 2.035, 6.42], [-2.361, 8.597, 7.186], [2.391, 3.477, 7.186], [-2.361, 3.477, 7.186], [-4.768, 6.037, 7.186], [-0.016, 0.916, 7.186], [-0.016, 6.037, 7.186], [-3.11, 5.297, 7.635], [-7.862, 5.297, 7.635], [1.642, 5.297, 7.635], [-4.019, 7.857, 7.635], [0.733, 2.736, 7.635], [-4.019, 2.736, 7.635], [-0.738, 6.122, 8.912], [-5.49, 6.122, 8.912], [-0.738, 1.002, 8.912], [-6.391, 3.562, 8.912], [3.113, 3.562, 8.912], [-1.639, 3.562, 8.912], [-4.75, 7.911, 9.304], [0.002, 2.791, 9.304], [-4.75, 2.791, 9.304], [-2.378, 5.351, 9.304], [-7.13, 5.351, 9.304], [2.374, 5.351, 9.304], [-3.296, 6.793, 9.998], [1.456, 1.672, 9.998], [1.456, 6.793, 9.998], [-3.832, 9.353, 9.998], [0.92, 4.233, 9.998], [-3.832, 4.233, 9.998], [-4.756, 5.671, 10.69], [0.004, 0.555, 10.698], [0.0, 5.677, 10.688], [-2.377, 8.238, 10.695], [2.377, 3.113, 10.69], [-2.381, 3.112, 10.696], [-0.732, 7.47, 11.065], [-5.484, 7.468, 11.068], [-0.736, 2.345, 11.072], [-6.399, 4.909, 11.072], [3.112, 4.907, 11.071], [-1.643, 4.901, 11.066], [-3.09, 8.324, 12.386], [1.66, 3.185, 12.376], [-3.108, 3.18, 12.398], [-4.037, 5.732, 12.37], [-8.791, 5.756, 12.399], [0.723, 5.752, 12.377], [-7.149, 4.984, 12.783], [2.371, 4.992, 12.768], [-2.389, 4.998, 12.759], [-4.729, 7.549, 12.762], [0.01, 2.429, 12.773], [-0.008, 7.55, 12.777], [-5.677, 3.865, 13.546], [-5.677, 8.977, 13.534], [-0.929, 3.856, 13.518], [-1.444, 6.434, 13.484], [-6.205, 6.413, 13.525], [-1.453, 1.303, 13.534], [-2.388, 7.912, 14.217], [2.349, 2.776, 14.152], [-2.418, 2.777, 14.166], [-4.719, 5.339, 14.179], [0.016, 0.237, 14.21], [0.017, 5.336, 14.129], [-7.918, 4.496, 14.516], [1.59, 4.494, 14.449], [-3.088, 4.526, 14.494], [-3.963, 7.04, 14.417], [0.76, 1.964, 14.495], [0.757, 7.041, 14.535], [0.716, 11.969, 16.329], [2.592, 10.287, 16.193], [5.584, 7.636, 16.411], [-1.827, 11.401, 16.598], [-0.066, 9.661, 16.707], [1.995, 7.907, 16.712], [3.835, 6.03, 16.667], [-3.584, 9.586, 16.485], [-1.786, 7.851, 16.728], [4.824, 11.511, 16.421], [6.618, 9.838, 16.351], [-0.964, 13.63, 16.341], [1.256, 13.071, 18.355], [3.3, 11.267, 18.276], [5.158, 9.636, 18.211], [7.156, 7.992, 18.243], [-0.287, 11.353, 18.368], [1.7, 9.624, 18.336], [3.726, 7.856, 18.234], [5.714, 6.163, 18.278], [-1.873, 9.632, 18.284], [0.103, 7.906, 18.309], [2.046, 6.164, 18.278], [4.094, 4.484, 18.358], [1.488, 11.326, 20.029], [3.468, 9.619, 20.029], [5.448, 7.912, 20.029], [-2.076, 11.326, 20.029], [-0.096, 9.619, 20.029], [1.884, 7.912, 20.029], [3.864, 6.206, 20.029], [-3.66, 9.619, 20.029], [-1.68, 7.912, 20.029], [5.052, 11.326, 20.029], [7.033, 9.619, 20.029], [-0.492, 13.033, 20.029], [1.29, 13.033, 21.762], [3.27, 11.326, 21.762], [5.25, 9.619, 21.762], [7.231, 7.912, 21.762], [-0.294, 11.326, 21.762], [1.686, 9.619, 21.762], [3.666, 7.912, 21.762], [5.646, 6.206, 21.762], [-1.878, 9.619, 21.762], [0.102, 7.912, 21.762], [2.082, 6.206, 21.762], [4.062, 4.499, 21.762]]}, "notes_on_the_results": {"warnings": ["Relaxed from where they part, the two sides would give 1.67 J/m². The work to part is less, since a side lies lower when it's relaxed as it was first made."]}, "run_times": ["search of a film's placings with PET-MAD (138 atoms): 100 s on 16 vCPUs (AMD EPYC).", "r²SCAN+rVV10 relaxation of a slab (138 atoms): 491 s on 60 vCPUs (AMD EPYC).", "r²SCAN+rVV10 relaxation of a slab, 4 runs (48 to 90 atoms): 34 to 1,019 s each on 16 vCPUs (AMD EPYC, Intel Xeon).", "r²SCAN+rVV10 levels of a slab (138 atoms): 169 s on 60 vCPUs (AMD EPYC)."]}